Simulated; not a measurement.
{"formula": "C13H16N2O4", "space_group": "P2_1", "property": "electric field gradients and quadrupole couplings", "method": {"name": "r²SCAN+rVV10", "program": "dft", "known_error": "In our tests on 74 crystals, 83 quadrupole couplings of various elements lay typically 10% from the measured ones, and within 25% four times in five, though small ones can be far off."}, "notes": ["The gradients are for atoms at rest. Vzz is the tensor's principal value of largest size. A coupling is the size of eQVzz/h, for the isotope's tabulated quadrupole moment Q (Stone, IAEA, INDC(NDS)-0833, 2021). A site's number counts its element's sites in the structure's order.", "Our tests had no ²H, and no ¹⁴N in a molecule. Where water or a CH₃, NH₃ or NH₄ group turns, a measured coupling is an average, and can be far smaller.", "The remaining notes are on the crystal's structure and ground state.", "In a crystal of molecules, the gap in r²SCAN+rVV10 was typically 35 to 45% narrower than by G₀W₀ in our tests."], "caution": "Some of these results are doubtful; see the notes after them.", "values": {"sites": {"C1": {"Vzz_1e21_V_per_m2": 1.44, "asymmetry": 0.89}, "C2": {"Vzz_1e21_V_per_m2": 3.22, "asymmetry": 0.44}, "C3": {"Vzz_1e21_V_per_m2": 3.0, "asymmetry": 0.25}, "C4": {"Vzz_1e21_V_per_m2": 3.27, "asymmetry": 0.11}, "C5": {"Vzz_1e21_V_per_m2": 2.45, "asymmetry": 0.93}, "C6": {"Vzz_1e21_V_per_m2": 3.03, "asymmetry": 0.33}, "C7": {"Vzz_1e21_V_per_m2": 3.25, "asymmetry": 0.42}, "C8": {"Vzz_1e21_V_per_m2": 2.82, "asymmetry": 0.37}, "C9": {"Vzz_1e21_V_per_m2": 2.18, "asymmetry": 0.51}, "C10": {"Vzz_1e21_V_per_m2": 3.04, "asymmetry": 0.47}, "C11": {"Vzz_1e21_V_per_m2": 2.36, "asymmetry": 0.78}, "C12": {"Vzz_1e21_V_per_m2": 2.75, "asymmetry": 0.46}, "C13": {"Vzz_1e21_V_per_m2": 3.74, "asymmetry": 0.13}, "H1": {"Vzz_1e21_V_per_m2": 2.68, "asymmetry": 0.04, "isotope": "2H", "quadrupole_coupling_size_MHz": 0.185, "highest_NQR_line_MHz": 0.141}, "H2": {"Vzz_1e21_V_per_m2": 2.65, "asymmetry": 0.04, "isotope": "2H", "quadrupole_coupling_size_MHz": 0.183, "highest_NQR_line_MHz": 0.139}, "H3": {"Vzz_1e21_V_per_m2": 2.41, "asymmetry": 0.03, "isotope": "2H", "quadrupole_coupling_size_MHz": 0.166, "highest_NQR_line_MHz": 0.126}, "H4": {"Vzz_1e21_V_per_m2": 2.43, "asymmetry": 0.04, "isotope": "2H", "quadrupole_coupling_size_MHz": 0.168, "highest_NQR_line_MHz": 0.128}, "H5": {"Vzz_1e21_V_per_m2": 3.23, "asymmetry": 0.18, "isotope": "2H", "quadrupole_coupling_size_MHz": 0.223, "highest_NQR_line_MHz": 0.178}, "H6": {"Vzz_1e21_V_per_m2": 2.57, "asymmetry": 0.06, "isotope": "2H", "quadrupole_coupling_size_MHz": 0.178, "highest_NQR_line_MHz": 0.136}, "H7": {"Vzz_1e21_V_per_m2": 3.14, "asymmetry": 0.17, "isotope": "2H", "quadrupole_coupling_size_MHz": 0.217, "highest_NQR_line_MHz": 0.172}, "H8": {"Vzz_1e21_V_per_m2": 2.67, "asymmetry": 0.08, "isotope": "2H", "quadrupole_coupling_size_MHz": 0.184, "highest_NQR_line_MHz": 0.142}, "H9": {"Vzz_1e21_V_per_m2": 2.86, "asymmetry": 0.06, "isotope": "2H", "quadrupole_coupling_size_MHz": 0.197, "highest_NQR_line_MHz": 0.151}, "H10": {"Vzz_1e21_V_per_m2": 2.55, "asymmetry": 0.04, "isotope": "2H", "quadrupole_coupling_size_MHz": 0.176, "highest_NQR_line_MHz": 0.134}, "H11": {"Vzz_1e21_V_per_m2": 2.77, "asymmetry": 0.05, "isotope": "2H", "quadrupole_coupling_size_MHz": 0.191, "highest_NQR_line_MHz": 0.146}, "H12": {"Vzz_1e21_V_per_m2": 2.61, "asymmetry": 0.05, "isotope": "2H", "quadrupole_coupling_size_MHz": 0.181, "highest_NQR_line_MHz": 0.138}, "H13": {"Vzz_1e21_V_per_m2": 2.92, "asymmetry": 0.06, "isotope": "2H", "quadrupole_coupling_size_MHz": 0.202, "highest_NQR_line_MHz": 0.154}, "H14": {"Vzz_1e21_V_per_m2": 2.79, "asymmetry": 0.06, "isotope": "2H", "quadrupole_coupling_size_MHz": 0.193, "highest_NQR_line_MHz": 0.148}, "H15": {"Vzz_1e21_V_per_m2": 2.74, "asymmetry": 0.07, "isotope": "2H", "quadrupole_coupling_size_MHz": 0.189, "highest_NQR_line_MHz": 0.145}, "H16": {"Vzz_1e21_V_per_m2": 2.9, "asymmetry": 0.05, "isotope": "2H", "quadrupole_coupling_size_MHz": 0.2, "highest_NQR_line_MHz": 0.153}, "O1": {"Vzz_1e21_V_per_m2": -13.5, "asymmetry": 0.49, "isotope": "17O", "quadrupole_coupling_size_MHz": 8.37, "highest_NQR_line_MHz": 2.41}, "O2": {"Vzz_1e21_V_per_m2": -16.5, "asymmetry": 0.98, "isotope": "17O", "quadrupole_coupling_size_MHz": 10.2, "highest_NQR_line_MHz": 2.71}, "O3": {"Vzz_1e21_V_per_m2": -16.1, "asymmetry": 0.99, "isotope": "17O", "quadrupole_coupling_size_MHz": 9.97, "highest_NQR_line_MHz": 2.64}, "O4": {"Vzz_1e21_V_per_m2": -13.6, "asymmetry": 0.51, "isotope": "17O", "quadrupole_coupling_size_MHz": 8.42, "highest_NQR_line_MHz": 2.42}, "N1": {"Vzz_1e21_V_per_m2": -8.43, "asymmetry": 0.16, "Vzz_axis": "at 89° to its shortest bond (to C)", "isotope": "14N", "quadrupole_coupling_size_MHz": 4.17, "highest_NQR_line_MHz": 3.3}, "N2": {"Vzz_1e21_V_per_m2": -8.37, "asymmetry": 0.15, "Vzz_axis": "at 84° to its shortest bond (to C)", "isotope": "14N", "quadrupole_coupling_size_MHz": 4.14, "highest_NQR_line_MHz": 3.26}}}, "structure": {"cell": {"a": 8.391, "b": 7.444, "c": 9.288, "beta": 96.23}, "sites": [["C", "2a", 0.0184, 0, 0.3272], ["C", "2a", 0.081, 0.9567, 0.7813], ["C", "2a", 0.1089, 0.6328, 0.738], ["C", "2a", 0.1568, 0.2555, 0.2322], ["C", "2a", 0.1625, 0.0551, 0.2582], ["C", "2a", 0.2327, 0.3085, 0.0958], ["C", "2a", 0.2381, 0.6726, 0.6413], ["C", "2a", 0.2588, 0.9669, 0.7603], ["C", "2a", 0.2827, 0.9552, 0.2188], ["C", "2a", 0.3041, 0.1574, 0.7224], ["C", "2a", 0.3866, 0.2059, 0.09], ["C", "2a", 0.4086, 0.0417, 0.1472], ["C", "2a", 0.4434, 0.8767, 0.5778], ["H", "2a", 0.0139, 0.3601, 0.6929], ["H", "2a", 0.039, 0.0232, 0.4443], ["H", "2a", 0.1479, 0.2704, 0.0012], ["H", "2a", 0.1692, 0.5804, 0.841], ["H", "2a", 0.1744, 0.5561, 0.121], ["H", "2a", 0.221, 0.3262, 0.325], ["H", "2a", 0.2429, 0.3322, 0.5717], ["H", "2a", 0.2622, 0.2453, 0.8051], ["H", "2a", 0.2877, 0.8119, 0.2404], ["H", "2a", 0.3254, 0.9366, 0.8662], ["H", "2a", 0.4145, 0.9787, 0.4954], ["H", "2a", 0.4352, 0.1682, 0.7305], ["H", "2a", 0.4767, 0.268, 0.0311], ["H", "2a", 0.4809, 0.7538, 0.5283], ["H", "2a", 0.4599, 0.4253, 0.3442], ["H", "2a", 0.5194, 0.9701, 0.137], ["O", "2a", 0.0065, 0.0921, 0.813], ["O", "2a", 0.2319, 0.2014, 0.5832], ["O", "2a", 0.2692, 0.4951, 0.0905], ["O", "2a", 0.2818, 0.5546, 0.56], ["N", "2a", 0.0158, 0.7935, 0.7681], ["N", "2a", 0.3034, 0.8368, 0.6525]], "relaxed_in": "r²SCAN+rVV10", "starting_structure": "a measured one from the Crystallography Open Database"}, "ground_state": {"method": "r²SCAN+rVV10", "program": "dft", "energy_above_hull_meV_per_atom": 211, "magnetic_order": "none"}, "notes_on_the_results": {"notes": ["By Löwdin's projections, N1's p orbital along the axis of Vzz holds 1.57 electrons, and the two across it 1.18 each on average; N2's p orbital along the axis of Vzz holds 1.56 electrons, and the two across it 1.18 each on average. These counts move charge from anions to cations, so they compare only between sites with like neighbours, and to about 0.03 electron. In our tests such counts followed large changes of a gradient, but not always those of about 10%.", "Where the asymmetry is near 1, Vzz's sign and axis say little.", "The remaining notes are on the crystal's structure and ground state.", "Its volume ends 7% smaller than in the measured structure from which it began. The calculation leaves out thermal and zero-point expansion."]}, "run_times": {"this_property": ["r²SCAN+rVV10 single point with electric field gradients (70 atoms, 72 k-points): 41 s on 16 vCPUs (Intel Xeon).", "r²SCAN+rVV10 single point (70 atoms, 72 k-points): 68 s on 16 vCPUs (Intel Xeon).", "Together these used 29 vCPU-minutes."]}}